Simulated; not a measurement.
{"formula": "Ba4MgU3O12", "space_group": "C2/m", "property": "orbital make-up of the electronic states", "method": {"name": "r²SCAN+U (U = 1 eV on uranium), with Löwdin's projections of the states", "program": "dft", "known_error": "We haven't tested it with a U on an f shell, and without a U another choice of orbitals often changes a share by 10 to 60% of itself, and typically moves a centre by 0.1 eV, or by 0.3 for an early metal's d and 0.7 for a metal's p."}, "notes": ["The DFT code projects the states on free atoms' orbitals, made orthogonal by Löwdin's method, and our own script averages over energy, so counts and shares are approximate.", "A shell's centre is the mean energy of the middle 80% of its filled states, over all its element's atoms, and its marks are the means around their 10% and 90% points. Its count includes its share of the bonds, so a formally empty shell has one too.", "What a shell has below the lowest energy that is counted, as in the 2s bands of N, O and F, is left out, so its count can be short.", "Energies are from the valence-band top, and states are counted down to −12 eV, or −17 for Ba 5p. A shell may have gaps between its marks, so its centre is a mean and needn't be a level. Weight in a distant band can pull a mark far out, and the centre too.", "The U lowers the filled states of the shell that it acts on and raises the empty ones, so these figures depend on its size.", "In reality the 5f states of U are much changed by spin–orbit coupling and by correlation, which are left out, so their figures are only a rough guide.", "The shares of the highest filled and the lowest empty state are means over any states that are degenerate with them. Those within 0.3 eV can differ, since a flatter band nearby can outweigh that state.", "The rest of the states lies in shells that aren't named, such as most elements' outer s, or in no orbital, as between the atoms. Most metals' empty p shells aren't projected on, so their neighbours' counts and shares take in part of that weight.", "The empty d shell of Ba is projected on for the shares, and not for the counts.", "The d shells of Ba and U are wide enough to take in part of the neighbours' states, so their weight in the filled states can be too high.", "These states are calculated without spin–orbit coupling, which would split Ba 5p.", "The remaining notes are on the crystal's structure and ground state.", "The ground state's moments on uranium are the spins alone, without the orbital moments that spin–orbit coupling brings. The real moments on uranium, and their order, may be quite different, or they may vanish.", "The ground state's band edges weren't searched for again with spin–orbit coupling, so its gap with that may be too wide. The ground state's two gaps alone don't show whether spin–orbit coupling has inverted the bands.", "In our tests on UO₂, CeO₂ and CeF₃, the gap in r²SCAN+U was about 1 to 3 eV too narrow (against the measured gaps in Chen and Kaltsoyannis, J. Phys. Chem. C 126, 11426, 2022; Lukens et al., Chemical Science, 2023; and Itoh et al., Journal of Luminescence, 2009).", "With spin–orbit coupling a gap in r²SCAN+U is usually too narrow, unless the bands are inverted, so it needn't be nearer the real one than the gap without.", "r²SCAN+U can choose the wrong magnetic order, or give one to a crystal that really has none.", "With a U, an order of the f orbitals can distort a crystal far more than it really does."], "caution": "The crystal's structure or ground state is in some doubt; see the notes after the results.", "structure": {"cell": {"a": 12.327, "b": 12.208, "c": 8.651, "beta": 90.03}, "sites": [["Ba", "4i", 0.2472, 0, 0.2445], ["Ba", "4i", 0.2533, 0, 0.7481], ["Ba", "8j", 0.0032, 0.2498, 0.2471], ["Mg", "2a", 0, 0, 0], ["Mg", "2d", 0, 0.5, 0.5], ["U", "2b", 0, 0.5, 0], ["U", "2c", 0, 0, 0.5], ["U", "4e", 0.25, 0.25, 0], ["U", "4f", 0.25, 0.25, 0.5], ["O", "4i", 0.0316, 0, 0.7349], ["O", "4i", 0.469, 0, 0.2436], ["O", "8j", 0.1219, 0.3775, 0.0407], ["O", "8j", 0.1248, 0.1242, 0.4576], ["O", "8j", 0.1258, 0.1259, 0.0311], ["O", "8j", 0.1297, 0.3716, 0.468], ["O", "8j", 0.2133, 0.2479, 0.7412]], "relaxed_in": "r²SCAN+U (U = 1 eV on uranium)", "starting_structure": "a calculated one from the Alexandria database"}, "values": {"filled_shells": {"Ba 5p": {"electrons_per_atom": 5.9, "centre_eV": -13.61, "lower_mark_eV": -13.8, "upper_mark_eV": -12.9}, "U 6d": {"electrons_per_atom": 1.6, "centre_eV": -5.46, "lower_mark_eV": -6.4, "upper_mark_eV": -4.1}, "U 5f": {"electrons_per_atom": 2.7, "centre_eV": -2.66, "lower_mark_eV": -5.0, "upper_mark_eV": -0.2}, "O 2p": {"electrons_per_atom": 4.9, "centre_eV": -4.43, "lower_mark_eV": -5.9, "upper_mark_eV": -3.2}}, "shares_within_0.3_eV_of_the_valence_band_top_percent": {"U 5f": 91, "O 2p": 5, "U 6d": 1, "Ba 5d": 1, "the rest": 1}, "shares_within_0.3_eV_of_the_conduction_band_bottom_percent": {"U 5f": 88, "O 2p": 5, "Ba 5d": 3, "U 6d": 1, "the rest": 3}, "shares_of_the_highest_filled_state_percent": {"U 5f": 89, "O 2p": 7, "U 6d": 3, "Ba 5d": 1, "the rest": 1}, "shares_of_the_lowest_empty_state_percent": {"U 5f": 89, "O 2p": 5, "Ba 5d": 3, "the rest": 3}, "other_spins_edge_below_the_valence_band_top_eV": 2.56, "other_spins_edge_above_the_conduction_band_bottom_eV": 0.35, "top_and_bottom_have_opposite_spins": false}, "ground_state": {"method": "r²SCAN+U", "program": "dft", "energy_above_hull_meV_per_atom": 18, "magnetic_order": "ferromagnetic", "kind_of_order_is_decided_in_this_method": false}, "notes_on_the_results": {"notes": ["The highest energy at which Ba 5p holds most of the states is −13.32 eV, and the next band begins 6.35 eV above that.", "The remaining notes are on the crystal's structure and ground state.", "The crystal's relaxation began in space group Im-3m with 20 atoms in the primitive cell, and didn't keep that symmetry.", "The magnetic order is undecided, since the lowest states are too close to rank with confidence.", "The gap depends on the order: in r²SCAN+U and on the same k-points, another state, with a net moment of 2.0 μB per formula unit, has a gap that is 0.19 eV wider.", "The electrons with a U may settle in several states, and this is the lowest that a search found in this cell."]}, "run_times": {"this_property": ["r²SCAN+U single point with density of states, 2 runs (40 atoms, 4×4×4 k-mesh, 7×7×7 k-mesh for the density of states, spin-polarised): 20 to 34 min each on 16 vCPUs (Intel Xeon).", "Of these, the runs added for the analysis of the shells (methods run: r²SCAN+U) used 5.4 vCPU-hours.", "Of these, the runs added for the analysis of the band edges (methods run: r²SCAN+U) used 9.1 vCPU-hours.", "A calculation may also rest on runs that weren't added for it."]}}